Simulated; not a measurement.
{"formula": "TeO2", "space_group": "C2", "property": "band gap under pressure", "method": {"name": "r²SCAN, from cells of slightly less and more volume with the shape and atoms relaxed, at 0 K", "program": "dft", "known_error": "In our tests of r²SCAN on nine mostly stiff crystals without moments, the gap's dE/d ln V was on average 1.0 eV from the measured one and its dE/dP 7 meV per GPa, though a soft crystal's error per GPa can be many times that."}, "notes": ["The slopes leave out spin–orbit coupling, which can change them.", "The remaining notes are on the crystal's structure and ground state.", "The gap in r²SCAN is typically 20 to 30% too narrow, by our tests."], "caution": "Some of these results are doubtful; see the notes after them.", "values": {"gap_slope_with_pressure_meV_per_GPa": -34.6, "gap_slope_with_log_volume_eV": 0.88, "least_direct_gap_slope_with_log_volume_eV": 1.06, "hydrostatic_bulk_modulus_GPa": 25.4}, "measured": ["Measured on TeO2 (paratellurite, P41212): bulk modulus 45 GPa (298 K, adiabatic).", "Measured on TeO2 (P43212): bulk modulus 48.7 GPa (single crystal, resonant ultrasound down to 10 K).", "Measured on TeO2 (tetragonal, P41212): bulk modulus 43.22 GPa (298 K, isothermal, Hill average from single-crystal constants, ultrasonic pulse)."], "structure": {"cell": {"a": 7.683, "b": 4.657, "c": 5.363, "beta": 95.55}, "sites": [["Te", "4c", 0.1365, 0, 0.2728], ["O", "2a", 0, 0.7901, 0], ["O", "2b", 0, 0.7952, 0.5], ["O", "4c", 0.1959, 0.214, 0.6871]], "relaxed_in": "r²SCAN", "starting_structure": "a calculated one from the Alexandria database"}, "ground_state": {"method": "r²SCAN", "program": "dft", "energy_above_hull_meV_per_atom": 35, "band_gap_eV": 3.5, "band_gap_with_spin_orbit_eV": 3.4, "magnetic_order": "none"}, "notes_on_the_results": {"notes": ["With 2% less and more volume (steps of 0.02 in ln V), and the shape and atoms relaxed, the pressure changes by +0.54 and −0.48 GPa, which is a bulk modulus of 25.4 GPa. Each 1% of volume changes a by 0.47%, b by 0.41% and c by 0.14%, and the angles too.", "The r²SCAN gap changes by −18 meV when squeezed and by +17 meV when stretched, so dE/d ln V is 0.88 eV and dE/dP is −34.6 meV per GPa.", "The least direct gap changes by −22 meV when squeezed and by +20 meV when stretched, so its dE/d ln V is 1.06 eV and its dE/dP is −41.6 meV per GPa.", "A slope of under 1 eV in the volume is within the method's error, so even its sign is unsure.", "The remaining notes are on the crystal's structure and ground state.", "The crystal lies 35 meV per atom above another structure of this formula, a measured one (COD 1520934) in space group P2_12_12_1.", "Another structure of this formula, a measured one (COD 1530871) in space group P4_32_12, lies 34 meV per atom below the crystal."]}, "run_times": {"this_property": ["r²SCAN relaxation in a fixed cell, 9 runs (6 atoms, 384 k-points): from 6 s (1 step) to 21 s (6 steps) on 16 vCPUs (AMD EPYC), summing to 2.0 min.", "r²SCAN single point with band energies, 3 runs (6 atoms, 90 k-points, bands at 79 k-points): 19 s each on 4 vCPUs (Intel Xeon), summing to 57 s.", "Together these used 37 vCPU-minutes."]}}